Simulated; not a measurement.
{"property": "XPS core-level shifts at a defect", "host": "β-Si₃N₄", "formula": "Si3N4", "space_group": "P6_3/m", "defect": "C on a site of N next to C on a site of Si", "symbol": "C_N–C_Si(-3)", "charge": -3, "series": ["Core-level shifts of C in β-Si₃N₄", "Core-level shifts of the host's atoms around a guest on a site of N next to C on a site of Si in β-Si₃N₄"], "method": "Every value is calculated by DFT, and not measured, in the plane-wave PAW program VASP 6.6.1. The cell has 168 sites, on a lattice from r²SCAN in our DFT code, with one mean-value k-point, a cutoff of 410 eV and the PAW files C, N and Si_GW. The start is the lowest state of this charge in an earlier search of many sites, shapes and spins, in r²SCAN and HSE06. Its relaxation is in the meta-GGA r²SCAN, as a closed shell. That state's bonds, charges and core levels are used to choose at most three atoms, within 5.5 Å of the defect. On that structure, r²SCAN, the screened hybrid HSE06 and the GGA PBEsol give each one's binding energy as the difference of two total energies (ΔSCF), without and with a whole core hole. Its electron leaves the cell, the valence electrons relax, and the atoms and the other core electrons are held. The hole has no spin, and there is no spin–orbit coupling. Such an energy holds a constant of the PAW file, so only its shift is given, from a reference in the same supercell. Our own code aligns each cell with the perfect one by its far atoms' core levels, and takes out the potential of a charged defect's images, as Kumagai and Oba's point charges (Phys. Rev. B 89, 195205) in the crystal's calculated static permittivity. Bader charges are from critic2, with the smooth valence density summed in the whole density's basins, so they can differ from all-electron ones. The warm-ups start from neutral atoms' density, which in a charged cell draws a harmless warning from VASP's mixer (BRMIX).", "definitions": "A positive shift is to a higher binding energy. It's that between two peaks of one sample, with one Fermi level, in the limit of few defects. A defect that moves the Fermi level also moves all the peaks together, which isn't counted. A charged defect's own potential is counted, with no screening by free carriers or by a nearby defect of the other sign. The initial-state part is from the Kohn–Sham core level in the ground state, and the screening part is the rest, which is negative where the electrons screen the hole better than at the reference. The final state is the one that an SCF with a closed shell reached, and there are no satellites, widths or intensities. Few atoms lie beside a dilute defect, so a shift doesn't show that its peak could be seen. A small v is a vacancy.", "lab_check": "This method missed its lab check, whose mark was a mean miss of 25%. On 36 shifts of a host's atom with one or two known bonds changed, r²SCAN's mean miss was 0.63 eV, or 56% of the measured shifts' mean size (59% in HSE06 and 52% in PBEsol). Of the 34 that were measured at 0.3 eV or more, it gave 33 the right sign and 1 almost no shift, but it gave the smaller shift of Si–H in silicon the wrong sign. All are lines of O, C, Si, Ge or As, so no metal's line was checked, and none was measured at a lone defect in a bulk crystal. They are of the same bond at a surface, at an interface or in a film, where its strain, screening and charge differ. Our shift was too large in 13 of the 14 where our defect was charged (mostly O–H), and too small in 15 of the 22 where it was neutral. On 6 shifts between two forms of a guest, mostly in heavily doped or implanted samples, r²SCAN's mean miss was 2.55 eV (89%), with every sign right. Most of that miss is from two shifts in SiO₂ between forms of opposite charge, which it made about 2.5 times too large.", "known_error": "In our tests in r²SCAN, a cell about twice as large moved 35 shifts at 16 charged defects by a mean 0.02 eV (1.5% of their mean size) and at most 0.08, and 12 shifts at 6 neutral ones by a mean 0.04 eV (6%) and at most 0.15, at a deep defect in silicon. A cutoff of 600 eV with harder PAW files for the light elements moved 20 shifts by a mean 0.01 eV (0.7%). Like atoms' core levels in the perfect cells differ by up to 0.04 eV, and mostly by under 0.01, so a shift of under 0.1 eV means little. Searching 61 defects again, with three times the random moves, found a lower state at 7 of their 183 stable charges (4%).", "notes": ["In our tests on a few gas molecules, the frozen core of this PAW file for Si made Si 2p shifts about 10% larger than all-electron ΔSCF's in PySCF with bonds to F or Cl, and about 20% with bonds to O."], "lines": [{"line": "C 1s", "atom": "C1", "which": "the defect's own C", "neighbours_in_r²SCAN": "1 C at 1.37 Å and 2 Si at 1.81 to 1.82 Å", "Bader_charge_in_r²SCAN_e": -1.54, "against": "the line of C_Si(0) in the same crystal", "shift_eV": {"r²SCAN": -8.24, "HSE06": -8.35, "PBEsol": -7.87}, "agreement_between_methods": "The three methods agree on the sign. They span 0.48 eV, or 6% of their mean size.", "parts_in_r²SCAN_eV": {"initial_state": -7.9, "screening": -0.34}, "alignment_and_images_included_in_r²SCAN_eV": -1.2, "reference_sites_in_r²SCAN": [{"neighbours": "4 N at 1.52 to 1.54 Å", "Bader_charge_e": 1.2}]}, {"line": "C 1s", "atom": "C2", "which": "the defect's own C", "neighbours_in_r²SCAN": "1 C at 1.37 Å, 1 N at 1.46 Å and 1 Si at 1.97 Å", "Bader_charge_in_r²SCAN_e": -0.18, "against": "the line of C_Si(0) in the same crystal", "shift_eV": {"r²SCAN": -6.28, "HSE06": -6.27, "PBEsol": -6.08}, "agreement_between_methods": "The three methods agree on the sign. They span 0.20 eV, or 3% of their mean size.", "parts_in_r²SCAN_eV": {"initial_state": -5.9, "screening": -0.38}, "alignment_and_images_included_in_r²SCAN_eV": -1.21, "reference_sites_in_r²SCAN": [{"neighbours": "4 N at 1.52 to 1.54 Å", "Bader_charge_e": 1.2}]}, {"line": "Si 2p", "atom": "Si4", "which": "the Si whose bonds the defect changes most, or one of several such, which is on or near a site of its own, 1.8 Å from the nearest part of the defect", "neighbours_in_r²SCAN": "3 N at 1.72 to 1.75 Å and 1 C at 1.81 Å", "Bader_charge_in_r²SCAN_e": 2.99, "against": "the line of Si in the perfect crystal", "shift_eV": {"r²SCAN": -2.16, "HSE06": -2.15, "PBEsol": -2.08}, "agreement_between_methods": "The three methods agree on the sign. They span 0.08 eV, or 4% of their mean size.", "parts_in_r²SCAN_eV": {"initial_state": -1.97, "screening": -0.19}, "alignment_and_images_included_in_r²SCAN_eV": -1.25, "reference_sites_in_r²SCAN": [{"neighbours": "4 N at 1.73 to 1.74 Å", "Bader_charge_e": 3.08}]}], "structure_in_r²SCAN": {"shape": "One C lies on a 3-fold site of N, with 1 C at 1.37 Å and 2 Si at 1.81 to 1.82 Å. One C lies between the sites, with 1 C at 1.37 Å, 1 N at 1.46 Å and 1 Si at 1.97 Å. A 4-fold site of Si is empty, 1.61 Å from the C and 1.02 Å from the C. Those two atoms are 1.37 Å apart. Of the host's other atoms, these have drawn together: Si–N from 3.11 to 1.95 Å. The site of N that holds C is of kind 1 of 2, which has 3 Si at 1.73 to 1.74 Å in the perfect crystal.", "largest_force_eV_per_Å": 0.02, "triplet_above_the_closed_shell_at_this_structure_and_k_point_eV": 2.84, "nearest_and_most_shifted_atoms": {"columns": "atom, x, y and z (Å from the defect's middle), Bader charge (e), and initial-state shift (eV; C 1s, N 1s and Si 2p) from its own site in the perfect crystal, or for one of the defect's own atoms from its reference", "rows": ["C1 0.028 0.922 -0.173 -1.54 -7.90", "C2 -0.352 -0.261 0.415 -0.18 -5.90", "N3 -1.290 -1.209 -0.184 -1.94 -0.78", "Si4 0.140 2.029 1.254 +2.99 -1.97", "Si5 0.083 1.906 -1.703 +3.00 -1.56", "N6 1.195 -1.232 -1.850 -2.22 -3.77", "Si7 0.191 -0.688 2.262 +3.04 -2.04", "N8 1.170 -1.865 1.486 -2.22 -2.91", "Si9 -2.722 -0.252 -0.247 +3.07 -1.12", "N10 0.204 1.063 2.680 -2.31 -1.58", "N11 -1.362 -1.366 2.692 -2.31 -1.59", "N12 -2.803 0.676 1.228 -2.31 -1.10", "Si13 -1.425 -2.950 -0.218 +3.07 -1.09", "N14 -1.262 3.078 1.239 -2.32 -1.13", "Si15 0.360 -0.695 -3.126 +3.08 -2.26", "N16 -1.257 3.045 -1.709 -2.32 -1.08", "Si17 2.702 -1.811 -1.709 +3.07 -2.17", "Si18 2.811 -1.919 1.218 +3.06 -2.06", "N19 1.109 -1.087 4.069 -2.26 -2.14"]}, "references": {"C_Si(0)": "One C lies on a 4-fold site of Si, with 4 N at 1.52 to 1.54 Å."}, "primitive_cell_Å": ["0.0000 0.0000 -2.9061", "3.8027 -6.5865 0.0000", "-7.6055 0.0000 0.0000"], "supercell_matrix": [[0, 2, 1], [0, 1, -1], [-4, -1, 0]], "nearest_image_Å": 13.2}, "run_times": ["r²SCAN relaxation in VASP, with core levels and a triplet's single point (168 atoms): 1,221 s on 16 vCPUs (Intel Xeon).", "r²SCAN relaxation of the perfect cell in VASP, with core levels and Bader charges (168 atoms): 447 s on 16 vCPUs (AMD EPYC).", "r²SCAN relaxation in VASP, with core levels, a triplet's single point and Bader charges (168 atoms): 821 s on 16 vCPUs (AMD EPYC).", "r²SCAN single point in VASP, and its Bader charges in critic2, 3 runs (168 atoms): 226 to 284 s each on 16 vCPUs (AMD EPYC, Intel Xeon).", "r²SCAN single points without a core hole and with each, in VASP, from a semilocal warm-up, 4 runs (168 atoms): 382 to 740 s each on 16 vCPUs (AMD EPYC).", "HSE06 single point without a core hole, in VASP, from a semilocal warm-up, 3 runs (168 atoms): 636 to 839 s each on 16 vCPUs (AMD EPYC, Intel Xeon).", "HSE06 single point with a core hole, in VASP, from a semilocal warm-up, 7 runs (168 atoms): 690 to 1,101 s each on 16 vCPUs (AMD EPYC, Intel Xeon).", "PBEsol single points without a core hole and with each, in VASP, from a semilocal warm-up, 4 runs (168 atoms): 148 to 345 s each on 16 vCPUs (AMD EPYC, Intel Xeon).", "PBEsol single point without a core hole, in VASP, from a semilocal warm-up (168 atoms): 168 s on 16 vCPUs (AMD EPYC)."]}